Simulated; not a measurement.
{"formula": "C10H6N2O4", "space_group": "C2/c", "property": "refractive index and optical absorption", "method": {"name": "r²SCAN+rVV10 by independent particles, moved to HSE06's gap, without excitons, local fields, phonons or spin–orbit coupling", "program": "dft", "known_error": "In our tests on three crystals of molecules or rare-gas atoms the refractive index was 6 to 9% too high, partly because their relaxed cells are denser than the measured ones."}, "notes": ["Local fields, which are strong in a molecule or a molecular ion, would lower the index most along its bonds, and can halve the birefringence, though they hardly changed a carbonate's.", "The onsets rest on HSE06's gap, which is too narrow in such crystals, and leave out excitons, which lower a real edge and so take back much of that error, or reverse it. In our two tests, that gap lay 0.3 and 0.4 eV above the measured edge of absorption.", "The remaining notes are on the crystal's structure and ground state.", "In a crystal of molecules, the gap in r²SCAN+rVV10 was typically 35 to 45% narrower than by G₀W₀ in our tests."], "structure": {"cell": {"a": 10.319, "b": 11.502, "c": 7.736, "beta": 108.82}, "sites": [["C", "4e", 0, 0.0908, 0.25], ["C", "4e", 0, 0.8527, 0.25], ["C", "8f", 0.0668, 0.4057, 0.2616], ["C", "8f", 0.1071, 0.0309, 0.3758], ["C", "8f", 0.1068, 0.0893, 0.8773], ["C", "8f", 0.1159, 0.2835, 0.2738], ["H", "8f", 0.1332, 0.4797, 0.271], ["H", "8f", 0.1879, 0.1379, 0.9743], ["H", "8f", 0.1876, 0.0793, 0.4734], ["O", "8f", 0.068, 0.3239, 0.8896], ["O", "8f", 0.2309, 0.2484, 0.2994], ["N", "4e", 0, 0.2129, 0.25], ["N", "4e", 0, 0.7267, 0.25]], "relaxed_in": "r²SCAN+rVV10", "starting_structure": "a measured one from the Crystallography Open Database"}, "values": {"refractive_index_at_long_wavelengths": 1.86, "electronic_permittivity": 3.44, "refractive_index_at_589_nm": 1.94, "refractive_index_at_589_nm_by_polarisation": {"at 14° from c": 1.63, "at 32° from a": 2.03, "along b": 2.12}, "birefringence_at_long_wavelengths": 0.395, "birefringence_at_589_nm": 0.489, "abbe_number": 13, "onset_of_direct_absorption_at_1_per_μm_eV": 3.43, "onset_above_band_gap_eV": 0.01, "onset_of_direct_absorption_at_10_per_μm_eV": 3.69, "direct_absorption_at_589_nm_per_μm": 0, "efficiency_of_an_ideal_solar_cell_0.5_μm_thick_by_direct_absorption_percent": 1.5}, "ground_state": {"method": "r²SCAN+rVV10", "program": "dft", "energy_above_hull_meV_per_atom": 398, "magnetic_order": "none"}, "notes_on_the_results": {"notes": ["Every transition is moved up by 0.90 eV, which makes the least direct gap 3.43 eV, as in HSE06. That is also its band gap, to within 0.02 eV.", "The transition across r²SCAN+rVV10's least direct gap, at Γ, is weak: its Kane energy 2|p|²/m is 0.02 eV, as a mean over polarisations. The first transition at that point whose mean Kane energy is 1 eV or more lies 0.37 eV higher.", "Some polarisation reaches 1 per μm at 3.43 eV, and at 3.62 eV all of them do, a spread of 0.19 eV. The first polarisation lies along b and the last at 11° from c, 90° apart.", "Up to 10 eV, the mean ε₂, smoothed by 0.1 eV, has peaks of 4.6 at 3.9 eV, 4.2 at 5.4 eV, 3.1 at 6.5 eV and 1.6 at 8.0 eV.", "The remaining notes are on the crystal's structure and ground state.", "Its volume ends 7% smaller than in the measured structure from which it began. The calculation leaves out thermal and zero-point expansion."]}, "run_times": {"this_property": ["HSE06 single point with band energies (44 atoms, 3×3×3 k-mesh, bands at 7 k-points): 56 s on 16 vCPUs (Intel Xeon).", "r²SCAN+rVV10 single point with independent-particle optics (44 atoms, 45 k-points, 186 bands, k·p interpolation between the k-points): 21 s on 16 vCPUs (Intel Xeon).", "r²SCAN+rVV10 single point with independent-particle optics (44 atoms, 45 k-points, 1 k-point for the optics, 62 empty bands): 23 s on 16 vCPUs (Intel Xeon).", "Together these used 27 vCPU-minutes."]}}